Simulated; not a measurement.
{"formula": "Na2LiMn(CO3)(PO4)", "space_group": "P2_1/m", "property": "band gap", "method": {"name": "HSE06, without phonons or spin–orbit coupling", "program": "dft"}, "notes": ["Whether the gap is direct is judged in the zone of the magnetic cell, which is twice as large as the crystal's primitive cell and folds its bands.", "Excitations within a partly filled d shell can absorb light far below this gap.", "The remaining notes are on the crystal's structure and ground state.", "r²SCAN+U can choose the wrong magnetic order, or give one to a crystal that really has none."], "values": {"band_gap_eV": 5.22, "gap_type": "indirect", "least_direct_gap_eV": 5.26, "sizes_of_the_largest_moments_within_atomic_spheres_μB": {"Mn": 4.2}}, "structure": {"cell": {"a": 5.16, "b": 6.767, "c": 8.788, "beta": 93.99}, "sites": [["Na", "4f", 0.2154, 0.0063, 0.2484], ["Li", "2e", 0.3773, 0.25, 0.8754], ["Mn", "2e", 0.7038, 0.25, 0.3628], ["C", "2e", 0.7306, 0.25, 0.0581], ["P", "2e", 0.2157, 0.25, 0.5918], ["O", "2e", 0.3195, 0.25, 0.4321], ["O", "2e", 0.4941, 0.25, 0.0993], ["O", "2e", 0.7679, 0.25, 0.9154], ["O", "2e", 0.9152, 0.25, 0.574], ["O", "2e", 0.9213, 0.25, 0.16], ["O", "4f", 0.3106, 0.0692, 0.6877]], "relaxed_in": "r²SCAN+U (U = 1.7 eV on Mn)", "starting_structure": "a calculated one from the Materials Project"}, "ground_state": {"method": "r²SCAN+U", "program": "dft", "energy_above_hull_meV_per_atom": 30, "band_gap_eV": 4.15, "magnetic_order": "antiferromagnetic"}, "notes_on_the_results": {"notes": ["The remaining notes are on the crystal's structure and ground state.", "Another structure of this formula, one from the Materials Project in space group P1, lies 7 meV per atom below the crystal."], "on_the_method": {"known_error": "We have no test on such salts of divalent manganese, and in our tests on ten ionic halides without moments, to which it gave 4 to 6 eV, HSE06 was 1.1 to 2.6 eV narrower than the measured band gap."}}, "run_times": {"this_property": ["HSE06 single point with band energies (52 atoms, 12 k-points, bands at 4 k-points, spin-polarised): 1.8 min on 32 vCPUs (Intel Xeon)."]}}